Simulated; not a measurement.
{"series": "Binding of CH₂N₅⁻, to give Au(I) with n × 5-aminotetrazolate, at a net charge of +1 − n", "what_changes": "the number of ligands, n", "about": "These values are gathered from the members' own records, and the series may have further members that aren't given here. A pair of members is compared in the methods that have both. The methods disagree on it if two put it in opposite orders, each by more than any stated margin, and it's otherwise too close to tell if one is within that margin. Signs are counted likewise. A percentage is null where the mean size is within the margin. Agreement between methods doesn't show that they're right.", "quantities": [{"quantity": "log₁₀ K of binding, with 12 outer waters", "methods_and_checks": ["Single points in def2-TZVPD and SMD water, with any CCSD(T) in a local approximation (DLPNO) and near its basis limit, on B3LYP-D4's structures and vibrations of the lowest forms that a learned potential proposed, at 25 °C. Any CCSD(T) has ωB97M-V's outer waters. All methods share their arrangements, which scatter by about 6 kJ/mol a solute, so small differences between members may be chance. Against 553 binding constants that were measured, or follow from measured constants, ωB97M-V's values with 12 outer waters were 2.5 powers of ten off on average (50% of their mean size), with a mean error of +1.8. The other methods' average misses were: PBE0-D3(BJ) 3.3, r²SCAN-D4 2.9, CCSD(T) 2.5 (on 131). Between like-charged cases that differ only in the ion or the ligand, the 2741 changes were off by 67% of their measured mean size, and 92% of the 1754 of a power of ten or more had the right sign. Within one oxidation state, the 2708 changes were off by 67% of their measured mean size, and 92% of the 1736 of a power of ten or more had the right sign. The check of ωB97M-V, whose marks were 2 powers of ten, 50% and 85%, was missed."], "members": [{"member": "n = 1", "note": "[Au(H₂O)₂]⁺ + CH₂N₅⁻ ⇌ [Au(CH₂N₅)(H₂O)] + H₂O.", "ωB97M-V": 13.7, "PBE0-D3(BJ)": 14.2, "r²SCAN-D4": 13.9, "CCSD(T)": 15.4}, {"member": "n = 2", "note": "[Au(CH₂N₅)(H₂O)] + CH₂N₅⁻ ⇌ [Au(CH₂N₅)₂]⁻ + H₂O.", "ωB97M-V": 7.9, "PBE0-D3(BJ)": 6.7, "r²SCAN-D4": 6.3, "CCSD(T)": 8.8}], "agreement": {"margin": 0.5, "all methods": {"on_each_member's_sign": {"agree": 2, "disagree": 0}, "on_each_pair's_order": {"agree": 1, "disagree": 0}}, "PBE0-D3(BJ) against ωB97M-V": {"on_each_member's_sign": {"agree": 2, "disagree": 0}, "on_each_pair's_order": {"agree": 1, "disagree": 0}, "mean_difference": -0.35, "mean_absolute_difference_as_percent_of_the_mean_size": 7.9, "mean_absolute_difference_in_changes_between_members_as_percent_of_their_mean_size": 29.3}, "r²SCAN-D4 against ωB97M-V": {"on_each_member's_sign": {"agree": 2, "disagree": 0}, "on_each_pair's_order": {"agree": 1, "disagree": 0}, "mean_difference": -0.7, "mean_absolute_difference_as_percent_of_the_mean_size": 8.3, "mean_absolute_difference_in_changes_between_members_as_percent_of_their_mean_size": 31.0}, "CCSD(T) against ωB97M-V": {"on_each_member's_sign": {"agree": 2, "disagree": 0}, "on_each_pair's_order": {"agree": 1, "disagree": 0}, "mean_difference": 1.3, "mean_absolute_difference_as_percent_of_the_mean_size": 12.0, "mean_absolute_difference_in_changes_between_members_as_percent_of_their_mean_size": 13.8}}}, {"quantity": "log₁₀ K of binding, with no outer waters", "methods_and_checks": ["Single points in def2-TZVPD and SMD water, with any CCSD(T) in a local approximation (DLPNO) and near its basis limit, on B3LYP-D4's structures and vibrations of the lowest forms that a learned potential proposed, at 25 °C. Each species' form was chosen by ωB97M-V, allowing for outer waters, and so needn't be its lowest without them, or in another method. Against 553 binding constants that were measured, or follow from measured constants, ωB97M-V's values with no outer waters were 9.3 powers of ten off on average (185% of their mean size), with a mean error of +9.3. The other methods' average misses were: PBE0-D3(BJ) 10.0, r²SCAN-D4 10.1, LC-ωPBE-D3(BJ) 10.4, CCSD(T) 9.1 (on 188). Between like-charged cases that differ only in the ion or the ligand, the 2741 changes were off by 121% of their measured mean size, and 93% of the 1754 of a power of ten or more had the right sign. Within one oxidation state, the 2708 changes were off by 120% of their measured mean size, and 93% of the 1736 of a power of ten or more had the right sign. The check of ωB97M-V, whose marks were 2 powers of ten, 50% and 85%, was missed."], "members": [{"member": "n = 1", "note": "[Au(H₂O)₂]⁺ + CH₂N₅⁻ ⇌ [Au(CH₂N₅)(H₂O)] + H₂O.", "ωB97M-V": 15.8, "PBE0-D3(BJ)": 18.1, "r²SCAN-D4": 18.4, "LC-ωPBE-D3(BJ)": 17.3, "CCSD(T)": 17.5}, {"member": "n = 2", "note": "[Au(CH₂N₅)(H₂O)] + CH₂N₅⁻ ⇌ [Au(CH₂N₅)₂]⁻ + H₂O.", "ωB97M-V": 12.2, "PBE0-D3(BJ)": 13.9, "r²SCAN-D4": 13.7, "LC-ωPBE-D3(BJ)": 13.7, "CCSD(T)": 13.1}], "agreement": {"margin": 0.5, "all methods": {"on_each_member's_sign": {"agree": 2, "disagree": 0}, "on_each_pair's_order": {"agree": 1, "disagree": 0}}, "PBE0-D3(BJ) against ωB97M-V": {"on_each_member's_sign": {"agree": 2, "disagree": 0}, "on_each_pair's_order": {"agree": 1, "disagree": 0}, "mean_difference": 2.0, "mean_absolute_difference_as_percent_of_the_mean_size": 14.3, "mean_absolute_difference_in_changes_between_members_as_percent_of_their_mean_size": 16.7}, "r²SCAN-D4 against ωB97M-V": {"on_each_member's_sign": {"agree": 2, "disagree": 0}, "on_each_pair's_order": {"agree": 1, "disagree": 0}, "mean_difference": 2.05, "mean_absolute_difference_as_percent_of_the_mean_size": 14.6, "mean_absolute_difference_in_changes_between_members_as_percent_of_their_mean_size": 30.6}, "LC-ωPBE-D3(BJ) against ωB97M-V": {"on_each_member's_sign": {"agree": 2, "disagree": 0}, "on_each_pair's_order": {"agree": 1, "disagree": 0}, "mean_difference": 1.5, "mean_absolute_difference_as_percent_of_the_mean_size": 10.7, "mean_absolute_difference_in_changes_between_members_as_percent_of_their_mean_size": 0.0}, "CCSD(T) against ωB97M-V": {"on_each_member's_sign": {"agree": 2, "disagree": 0}, "on_each_pair's_order": {"agree": 1, "disagree": 0}, "mean_difference": 1.3, "mean_absolute_difference_as_percent_of_the_mean_size": 9.3, "mean_absolute_difference_in_changes_between_members_as_percent_of_their_mean_size": 22.2}}}, {"quantity": "the product's shortest bond from the centre to that ligand, in Å", "methods_and_checks": ["B3LYP-D4 in C-PCM water, with no outer waters. Each species' form was chosen by ωB97M-V, allowing for outer waters, and so needn't be its lowest without them, or in another method."], "members": [{"member": "n = 1", "note": "In [Au(CH₂N₅)(H₂O)].", "B3LYP-D4": 1.999}, {"member": "n = 2", "note": "In [Au(CH₂N₅)₂]⁻.", "B3LYP-D4": 2.023}]}]}